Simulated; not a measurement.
{"material": "amorphous Ga₂O₃", "defect": "interstitial O", "method": "These results are calculated by density functional theory, in the hybrid HSE06 unless a key names another functional. The film is modelled by 6 periodic cells, with no surface, which were chosen from 8 for a low energy and a wide gap. First the learned potential PET-MAD-S 1.6 quenched them from the melt at about 50 K/ps, with springs to keep hot anions from pairing. r²SCAN then aged each by keeping whichever of over 100 local disturbances lowered it, and r²SCAN+rVV10 relaxed it to zero stress. Plain r²SCAN then relaxed its atoms once more. Each site is a random hollow of a cell. The film only relaxes about the defect, and isn't melted or annealed with it. The search can move the defect by a bond or more, and to another place at each charge. Our plane-wave PAW DFT code relaxed each charge at fixed volume and spin, first in r²SCAN (500 eV) from distorted starts and from the neighbouring charges' structures, and then in HSE06 (450 eV) from the best of those, at the k-point (¼, ¼, ¼), with Γ too for the band edges. Spin–orbit coupling and zero-point motion are left out. Charged cells have Kumagai and Oba's correction, and vertical levels that of Gake et al., both in our own code, with the film's dielectric constants from perturbation theory in r²SCAN, at Γ in one to three of its cells.", "known_error": "In our tests, mostly on vacancies, H and main-group guests in oxides and nitrides, a site's thermodynamic level in HSE06 moved by 0.05 eV in VASP at the same structures (root mean square), by 0.2 in a cell four times as large, and by 0.2 with 60% more starts, which moved a mean of six sites by 0.1. Most hardly moved, and a few by 1 eV or more. Those starts moved HSE06's vertical levels by 0.4 eV, and formation energies in both HSE06 and r²SCAN by 0.2, apart from two sites in Si₃N₄. Where we compared them, HSE06's gaps of such cells lay from about 1.5 eV under measured ones (SiO₂ and AlN) to about 1 over (Nb₂O₅), so whether a level near an edge is in a real film's gap isn't settled.", "check_against_measurements": "In HSE06, eleven vertical levels in amorphous oxides were 0.9 eV from measured absorption, photoemission and detrapping energies (root mean square), which misses our bar of 0.6, though an absorption also has the attraction that these leave out. The error in a change was 1.2 eV, against 2.1 for predicting none. HSE06's thermodynamic levels in two silicate glasses failed against redox potentials in melts: under 80% of pairs were in order, and changes were worse than predicting none. A melt compensates each charge and these cells don't, and the errors follow the defect's charge, by about 1 eV for each unit.", "definitions": "A level is the Fermi level at which two relaxed charges are equal in energy, whatever barrier lies between them. A vertical level keeps the atoms of its first charge, and has no attraction between electron and hole. Each method's edges are its own highest filled and lowest empty levels of the same cell with nothing added. They can be tail states, and they and the film's own traps can lie on the miscoordinated atoms that a fast quench leaves. U is the level at which a charge gains an electron less that at which it loses one. It is given only at sites where every carrier is on or beside the defect, so its mean needn't be the difference of the mean levels. A carrier counts as spread if under about half of it lies in a sphere of 15 atoms' volume. So small a cell can't hold a shallow, hydrogen-like state. A state with no unpaired electron is spin-restricted. Each method has its own state of each charge, which is the lowest that it found, except that one with a spread carrier has to be 0.7 eV lower to count, and one with a carrier trapped elsewhere 0.5 eV. Charges that weren't tried can be lower, as the film itself can trap further carriers. A bond is any contact within 0.45 Å of the covalent radii's sum that no third atom bridges at over 80°. Formation energies have the Fermi level at the method's own valence edge, and exchange atoms with O₂ molecules. They leave out what the glass itself gained, where undoing the defect shows a gain. An atom's spin or share is that in its Voronoi cell.", "charges_tried": ["+1", "0", "−1", "−2"], "site": "3 of 6", "place_angstrom": [9.39, 3.84, 4.28], "the_host_cells_atoms_by_number_of_bonds_in_r2scan": {"Ga": {"4": 22, "5": 18, "6": 2}, "O": {"2": 3, "3": 56, "4": 4}}, "structure_before_relaxing_made_from_the_r2scan_host": {"lattice_angstrom": [[10.806, -0.07, -0.035], [-0.07, 10.583, -0.112], [-0.035, -0.112, 10.745]], "positions_angstrom": {"Ga1": [9.25, 9.66, 7.67], "Ga2": [9.23, 6.94, 7.1], "Ga3": [9.33, 4.71, 9.43], "Ga4": [7.07, 9.95, 10.01], "Ga5": [5.19, 6.93, 9.35], "Ga6": [2.98, 9.05, 2.95], "Ga7": [3.52, 6.32, 3.69], "Ga8": [4.7, 2.98, 5.58], "Ga9": [5.3, 7.41, 1.64], "Ga10": [4.58, 8.32, 5.96], "Ga11": [6.98, 2.64, 0.25], "Ga12": [6.96, 1.22, 7.16], "Ga13": [1.47, 4.55, 2.58], "Ga14": [0.19, 9.32, 2.29], "Ga15": [6.44, 6.15, 4.71], "Ga16": [2.56, 6.43, 0.53], "Ga17": [10.35, 1.29, 6.19], "Ga18": [8.07, 5.56, 0.99], "Ga19": [10.37, 1.89, 3.12], "Ga20": [6.03, 4.12, 8.46], "Ga21": [1.74, 10.31, -0.12], "Ga22": [2.32, 7.9, 8.3], "Ga23": [1.24, 3.4, 8.19], "Ga24": [3.61, 5.46, 6.91], "Ga25": [7.68, 8.98, 5.11], "Ga26": [8.5, 3.92, 6.48], "Ga27": [1.06, 5.81, 5.72], "Ga28": [9.66, 6.29, 3.71], "Ga29": [7.96, 0.65, 2.39], "Ga30": [4.7, 3.48, 2.39], "Ga31": [4.65, 10.1, 8.8], "Ga32": [5.39, 0.29, 4.36], "Ga33": [8.11, 8.37, 2.28], "Ga34": [7.47, 3.68, 3.42], "Ga35": [2.36, 1.11, 4.75], "Ga36": [1.15, 9.05, 5.66], "Ga37": [2.24, 0.47, 7.78], "Ga38": [9.81, 0.41, 0.25], "Ga39": [1.0, 3.13, 0.18], "Ga40": [4.85, 0.37, 1.41], "Ga41": [10.54, 7.56, 10.1], "Ga42": [3.93, 2.06, 10.05], "O43": [7.3, 3.02, 7.6], "O44": [4.03, 2.16, 1.29], "O45": [7.8, 7.31, 4.15], "O46": [8.97, 5.25, 7.72], "O47": [2.43, 10.4, 5.97], "O48": [5.88, 9.41, 5.22], "O49": [7.6, 4.71, 5.08], "O50": [1.52, 7.55, 6.65], "O51": [6.42, -0.01, 8.35], "O52": [4.71, 4.01, 7.12], "O53": [0.65, 1.14, 10.65], "O54": [0.64, 2.98, 2.08], "O55": [6.47, 5.82, 8.82], "O56": [2.88, 5.59, 5.24], "O57": [3.67, 0.01, 10.57], "O58": [6.49, 3.72, 1.75], "O59": [2.41, 3.07, 9.69], "O60": [0.94, 1.73, 7.51], "O61": [1.57, 7.26, 9.98], "O62": [0.52, 1.32, 4.57], "O63": [8.13, 8.39, 6.76], "O64": [10.63, 9.95, 6.46], "O65": [3.3, 4.61, 2.74], "O66": [6.13, 0.89, 2.8], "O67": [9.85, 7.72, 2.46], "O68": [3.65, 0.28, 3.68], "O69": [5.66, 8.67, 9.78], "O70": [8.1, 9.8, 3.56], "O71": [9.49, 6.14, 10.61], "O72": [8.54, 1.73, 0.84], "O73": [4.73, 9.13, 1.98], "O74": [5.32, 6.62, 6.1], "O75": [4.41, 6.54, 0.26], "O76": [7.93, 4.1, 10.45], "O77": [6.15, 0.88, 0.12], "O78": [3.61, 6.48, 8.43], "O79": [10.01, 7.96, 8.4], "O80": [10.68, 3.52, 9.43], "O81": [7.88, 9.71, 0.99], "O82": [1.64, 4.89, 7.27], "O83": [8.57, 0.55, 6.6], "O84": [5.33, 6.34, 3.2], "O85": [2.98, 2.71, 5.21], "O86": [10.66, 9.24, 0.26], "O87": [1.43, 5.0, 0.78], "O88": [1.9, 9.82, 1.63], "O89": [10.09, 0.29, 2.22], "O90": [3.86, 1.15, 8.33], "O91": [1.13, 9.03, 3.87], "O92": [0.55, 5.44, 3.86], "O93": [7.11, 7.12, 1.27], "O94": [5.56, 3.56, 4.05], "O95": [5.72, 1.45, 5.79], "O96": [3.53, 8.1, 4.49], "O97": [8.68, 5.05, 2.66], "O98": [2.68, 7.2, 2.23], "O99": [8.57, 2.17, 3.53], "O100": [9.99, 3.09, 6.06], "O101": [3.92, 8.87, 7.59], "O102": [8.78, 10.36, 9.31], "O103": [1.69, 9.66, 8.81], "O104": [5.48, 3.07, 9.85], "O105": [10.1, 6.5, 5.55], "O106": [9.39, 3.84, 4.28]}}, "gap_in_hse06_ev": 3.79, "gap_in_r2scan_ev": 2.62, "levels": [{"charges": "+1/0", "above_valence_edge_in_hse06_ev": 1.2, "below_conduction_edge_in_hse06_ev": 2.59, "above_valence_edge_in_r2scan_ev": 0.34}, {"charges": "0/−1", "above_valence_edge_in_hse06_ev": 2.68, "below_conduction_edge_in_hse06_ev": 1.11, "above_valence_edge_in_r2scan_ev": 1.57}, {"charges": "−1/−2", "above_valence_edge_in_hse06_ev": 1.89, "below_conduction_edge_in_hse06_ev": 1.9, "above_valence_edge_in_r2scan_ev": 1.14}, {"charges": "0/−2", "above_valence_edge_in_hse06_ev": 2.29, "below_conduction_edge_in_hse06_ev": 1.5, "above_valence_edge_in_r2scan_ev": 1.36}], "vertical_levels": [{"from_charge": "+1", "to_charge": "0", "above_valence_edge_in_hse06_ev": 3.26, "below_conduction_edge_in_hse06_ev": 0.53}, {"from_charge": "−1", "to_charge": "−2", "above_valence_edge_in_hse06_ev": 3.97, "below_conduction_edge_in_hse06_ev": -0.18, "notes_on_hse06": ["Here it lies within the conduction band."]}, {"from_charge": "−2", "to_charge": "−1", "above_valence_edge_in_hse06_ev": 0.52, "below_conduction_edge_in_hse06_ev": 3.27}], "u_by_charge_in_hse06_ev": {"0": 1.48, "−1": -0.8}, "states_in_hse06": [{"charge": "+1", "unpaired_electrons": 1, "carriers": "on or beside the defect", "lowest_of_the_charges_tried_at_fermi_levels": "below 1.20 eV", "formation_energy_in_hse06_ev": -0.14, "formation_energy_in_r2scan_ev": 0.53, "correction_included_in_hse06_ev": 0.22, "bonds_of_the_added_O": "O at 1.31 Å", "new_bonds_between_anions": ["O100–O106 at 1.31 Å"], "atoms_with_most_spin": [{"atom": "O106", "spin": 0.65}, {"atom": "O100", "spin": 0.31, "from_the_added_atom_angstrom": 1.3, "bonds": "O at 1.31, Ga at 1.92, Ga at 2.09 Å"}], "unpaired_electrons_tried_in_either_method": [1, 3], "starts": {"HSE06": 1, "r²SCAN": 18}, "largest_force_ev_per_angstrom": 0.013, "relaxed_positions_of_atoms_that_moved_over_0.15_angstrom": {"Ga17": [10.39, 1.06, 6.18], "Ga24": [4.06, 5.7, 6.81], "Ga26": [8.23, 4.08, 6.57], "O56": [2.97, 5.57, 5.36], "O74": [5.43, 6.78, 6.07], "O82": [1.1, 4.87, 7.27], "O92": [0.72, 5.62, 3.82], "O100": [9.7, 3.02, 5.92], "O106": [10.17, 3.65, 4.88]}}, {"charge": "0", "unpaired_electrons": 0, "carriers": "on or beside the defect", "lowest_of_the_charges_tried_at_fermi_levels": "above 1.20 eV and below 2.29 eV", "formation_energy_in_hse06_ev": 1.06, "formation_energy_in_r2scan_ev": 0.87, "bonds_of_the_added_O": "O at 1.44, Ga at 1.99 Å", "O_atoms_that_moved_over_1.2_angstrom_and_may_have_moved_the_defect": 1, "new_bonds_between_anions": ["O100–O106 at 1.44 Å"], "other_minima": [{"uncorrected_energy_over_this_in_hse06_ev": 0.4, "unpaired_electrons": 0}], "unpaired_electrons_tried_in_either_method": [0, 2], "starts": {"HSE06": 2, "r²SCAN": 23}, "largest_force_ev_per_angstrom": 0.01, "relaxed_positions_of_atoms_that_moved_over_0.15_angstrom": {"Ga2": [9.4, 6.96, 7.04], "Ga17": [10.42, 1.12, 6.19], "Ga24": [3.44, 5.42, 6.93], "Ga27": [0.92, 5.36, 5.53], "O83": [8.66, 0.62, 6.7], "O92": [0.65, 5.67, 3.61], "O106": [10.57, 3.75, 4.99]}}, {"charge": "−1", "unpaired_electrons": 1, "carriers": "on or beside the defect", "formation_energy_in_hse06_ev": 3.75, "formation_energy_in_r2scan_ev": 2.45, "correction_included_in_hse06_ev": 0.04, "bonds_of_the_added_O": "Ga at 1.88, Ga at 2.03, Ga at 2.24 Å", "O_atoms_that_moved_over_1.2_angstrom_and_may_have_moved_the_defect": 1, "atoms_with_most_spin": [{"atom": "O106", "spin": 0.62}, {"atom": "O92", "spin": 0.38, "from_the_added_atom_angstrom": 2.2, "bonds": "Ga at 1.86, Ga at 1.93, Ga at 2.13 Å"}], "other_minima": [{"uncorrected_energy_over_this_in_hse06_ev": 0.06, "unpaired_electrons": 1}], "unpaired_electrons_tried_in_either_method": [1], "starts": {"HSE06": 2, "r²SCAN": 23}, "largest_force_ev_per_angstrom": 0.05, "relaxed_positions_of_atoms_that_moved_over_0.15_angstrom": {"Ga1": [9.31, 9.51, 7.73], "Ga2": [9.44, 6.86, 7.03], "Ga15": [6.54, 6.28, 4.74], "Ga17": [10.33, 1.14, 6.18], "Ga19": [10.43, 2.08, 3.19], "Ga23": [1.11, 3.27, 8.14], "Ga24": [3.37, 5.36, 6.98], "Ga25": [7.79, 9.2, 5.21], "Ga27": [0.97, 5.3, 5.46], "O54": [0.65, 2.94, 1.93], "O63": [8.26, 8.27, 6.73], "O67": [9.81, 7.86, 2.42], "O82": [1.54, 4.74, 7.21], "O83": [8.45, 0.34, 6.41], "O92": [0.69, 5.94, 3.44], "O98": [2.94, 7.24, 2.19], "O100": [9.88, 2.89, 6.39], "O105": [10.15, 6.23, 5.47], "O106": [11.32, 3.84, 4.24]}}, {"charge": "−2", "unpaired_electrons": 0, "lowest_of_the_charges_tried_at_fermi_levels": "above 2.29 eV", "formation_energy_in_hse06_ev": 5.63, "formation_energy_in_r2scan_ev": 3.59, "correction_included_in_hse06_ev": 0.33, "bonds_of_the_added_O": "Ga at 1.83, Ga at 1.91, Ga at 1.96 Å", "O_atoms_that_moved_over_1.2_angstrom_and_may_have_moved_the_defect": 1, "unpaired_electrons_tried_in_either_method": [0], "starts": {"HSE06": 2, "r²SCAN": 11}, "largest_force_ev_per_angstrom": 0.032, "relaxed_positions_of_atoms_that_moved_over_0.15_angstrom": {"Ga1": [9.25, 9.51, 7.72], "Ga2": [9.87, 6.93, 6.96], "Ga5": [5.12, 6.93, 9.22], "Ga9": [5.14, 7.39, 1.66], "Ga13": [1.36, 4.46, 2.49], "Ga14": [0.17, 9.47, 2.34], "Ga17": [10.27, 1.05, 6.13], "Ga19": [10.51, 2.15, 3.21], "Ga23": [0.49, 3.29, 7.78], "Ga24": [3.17, 5.17, 7.04], "Ga26": [8.47, 4.06, 6.52], "Ga27": [0.96, 5.12, 5.18], "Ga28": [9.84, 6.37, 3.5], "Ga39": [1.07, 3.13, -0.02], "O46": [9.14, 5.33, 7.71], "O50": [1.16, 7.53, 6.81], "O53": [0.65, 1.1, 10.49], "O54": [0.57, 2.94, 1.75], "O60": [0.83, 1.55, 7.49], "O62": [0.47, 1.11, 4.58], "O63": [8.44, 8.2, 6.62], "O64": [10.58, 9.81, 6.44], "O67": [9.8, 7.88, 2.4], "O74": [5.51, 6.69, 6.1], "O78": [3.45, 6.39, 8.37], "O79": [9.97, 7.91, 8.53], "O82": [1.35, 4.69, 7.07], "O83": [8.5, 0.4, 6.52], "O85": [2.96, 2.61, 5.38], "O89": [10.11, 0.44, 2.23], "O92": [0.87, 6.06, 3.37], "O98": [3.03, 7.27, 2.13], "O100": [9.87, 2.92, 6.46], "O105": [10.13, 6.05, 5.35], "O106": [11.37, 3.62, 4.07]}}]}